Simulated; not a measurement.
{"material": "an amorphous solid of 65.0% SiO₂, 5.0% B₂O₃, 17.6% Na₂O, 7.5% CaO, 4.9% MgO by moles", "nominal_atomic_percent": {"B": 3.36, "Ca": 2.52, "Mg": 1.65, "Na": 11.83, "O": 58.8, "Si": 21.84}, "how_its_cells_were_made": "The learned potential PET-MAD-S 1.6 cooled 6 melts of about 101 atoms (starting temperature 3900 to 4500 K) at 110 to 120 K/ps, with its pressure corrected to DFT's, to 45% of their starting temperature, and then to 300 K in a few ps. VASP, in r²SCAN+rVV10 without spin, then relaxed each glass's atoms and volume at 0 K. Springs kept the hot anions from pairing. So fast a quench leaves more disorder than a real glass has, and the composition may really crystallise or unmix.", "cell": "Number 4 of 6. One cell's values scatter about the glass's.", "atoms_in_the_cell": {"B": 4, "Ca": 2, "Mg": 2, "Na": 12, "O": 60, "Si": 22}, "structure": {"method": "A learned potential's quench, last relaxed in r²SCAN+rVV10 by our DFT code.", "cubic_cell_side_angstrom": 11.332, "positions_angstrom": {"B": [[1.7, 4.48, 7.39], [2.4, 7.46, 0.0], [0.41, 8.83, 6.07], [1.41, 2.76, 10.71]], "Ca": [[8.87, 10.33, 10.97], [10.4, 4.25, 4.86]], "Mg": [[2.21, 5.27, 9.72], [7.93, 5.12, 6.56]], "Na": [[6.77, 4.31, 1.35], [5.84, 3.81, 4.43], [1.12, 10.91, 1.28], [3.03, 10.26, 7.02], [4.4, 3.19, 11.33], [9.27, 0.58, 3.11], [5.07, 5.46, 7.54], [1.03, 9.02, 9.31], [9.23, 2.88, 0.43], [0.57, 5.57, 1.25], [2.35, 7.01, 6.14], [7.43, 3.57, 9.37]], "O": [[2.76, 1.41, 7.49], [8.43, 10.44, 7.84], [8.39, 0.76, 0.94], [7.4, 0.68, 5.69], [9.08, 2.45, 4.44], [7.33, 5.58, 8.41], [0.36, 1.75, 8.13], [4.12, 5.24, 10.13], [5.84, 10.3, 8.22], [10.09, 6.99, 0.7], [8.2, 7.43, 10.22], [7.11, 1.29, 8.5], [7.4, 8.14, 7.77], [2.3, 10.7, 4.76], [3.15, 9.61, 2.54], [8.62, 5.5, 4.66], [11.25, 10.01, 5.51], [1.96, 7.65, 3.91], [11.31, 7.62, 5.45], [4.84, 10.44, 4.47], [0.76, 4.61, 8.45], [10.99, 8.25, 2.83], [4.95, 3.14, 2.35], [0.75, 1.2, 5.59], [5.65, 0.71, 1.43], [2.77, 5.24, 7.5], [10.86, 9.51, 0.35], [1.45, 4.01, 11.15], [8.77, 9.09, 1.74], [5.89, 1.27, 3.98], [6.66, 9.76, 5.8], [3.53, 0.85, 2.89], [4.15, 7.09, 2.67], [6.37, 6.17, 5.65], [10.21, 5.93, 9.59], [8.53, 4.95, 0.08], [9.86, 4.83, 7.07], [9.92, 3.35, 9.3], [7.89, 7.94, 4.03], [2.52, 2.2, 10.09], [6.73, 2.55, 11.19], [7.22, 3.33, 6.22], [1.42, 3.51, 6.44], [6.28, 8.48, 2.05], [1.6, 6.99, 10.39], [7.37, 10.5, 3.45], [0.23, 1.94, 10.75], [6.53, 5.99, 3.01], [0.19, 5.7, 3.55], [5.66, 7.3, 9.48], [0.17, 0.1, 3.22], [9.58, 0.76, 9.38], [6.66, 11.2, 10.58], [3.74, 7.75, 11.14], [2.36, 10.87, 9.34], [9.21, 1.72, 6.98], [1.93, 7.62, 1.31], [5.69, 6.28, 0.63], [4.6, 1.07, 9.3], [1.3, 8.78, 7.05]], "Si": [[0.33, 7.23, 3.91], [10.28, 8.46, 1.4], [5.99, 0.28, 9.16], [6.88, 1.08, 0.44], [5.65, 7.0, 2.09], [10.71, 1.94, 9.36], [1.34, 1.93, 6.86], [5.01, 1.59, 2.66], [7.07, 9.64, 7.31], [8.56, 0.71, 8.03], [8.16, 2.13, 5.7], [7.58, 9.02, 2.87], [4.78, 6.6, 10.64], [2.84, 8.02, 2.6], [10.44, 4.74, 8.53], [7.36, 6.44, 4.41], [0.7, 11.16, 4.66], [9.2, 6.25, 10.86], [3.49, 10.76, 3.67], [6.41, 11.09, 4.7], [7.19, 7.07, 8.96], [2.97, 0.95, 9.1]]}}, "density": {"method": "The volume that VASP's r²SCAN+rVV10 gave after the learned potential's quench.", "known_error": "It was 4% from the measured density (root mean square) in 45 oxide glasses and dense films.", "g_per_cm3": 2.31}, "thermal_conductivity": {"method": "Calculated by the harmonic theory of Allen and Feldman, in r²SCAN+rVV10 without spin, by our plane-wave PAW DFT code. That relaxed the cell's atoms again at its volume, to 0.003 eV/Å, and found its force constants by perturbation theory, at 500 eV and Γ. They were interpolated to 4×4×4 wavevectors, with the long-ranged forces of the Born charges. A mode's diffusivity sums its couplings to the others by the heat flux, and we gave that sum's delta function a Gaussian's standard deviation of 1.3 meV, which is four spacings of the lower half of the modes. The modes have Bose–Einstein statistics, and the structure is frozen at every temperature. Anharmonicity, the long free paths of sound waves, any electrons' heat and a film's interfaces are left out.", "known_error": "It usually reads low, and it failed its check on films. For about 55 bulk oxide glasses at room temperature, it gave a median 0.8 of the measured value, and 0.65 to 1.1 for eight in ten. About a quarter of those were measured as diffusivities, which we multiplied by our own heat capacities. For 19 oxide and nitride films the median was 0.8 too, but that range was 0.5 to 1.6, and it predicted the changes between one laboratory's films no better than assuming none. In–Zn and In–Ga–Zn oxides read 0.45 to 0.75, and no oxide of Hf or Zr could be checked. Other temperatures are nearly unchecked, and the cold values can be much lower still, as Si₃N₄'s was at 100 K.", "at_300_k_w_per_m_k": 0.72, "along_x_y_and_z_at_300_k_w_per_m_k": [0.716, 0.689, 0.755], "by_temperature_w_per_m_k": {"100 K": 0.399, "150 K": 0.529, "200 K": 0.615, "250 K": 0.676, "300 K": 0.72, "400 K": 0.781, "500 K": 0.818, "600 K": 0.843}}, "dielectric_response": {"method": "Perturbation theory in r²SCAN+rVV10 by our DFT code, on a shifted 2×2×2 mesh, with the ions' part from the harmonic modes at Γ. One soft mode can dominate that part in a cell.", "known_error": "These weren't themselves checked against measurements. In 356 oxide cells both constants were a median 2% above those of a method in VASP, whose static constant erred by about 25% against measured oxides. That one was 1.6 to 1.8 times too high for five of nine films with much La or Zr, and only 0.4 to 0.6 of the four highest measured constants, those of Nb₂O₅, SrTa₂O₆, LaLuO₃ and a bismuth borate.", "electronic_dielectric_constant": 2.22, "static_dielectric_constant": 5.86, "mean_born_charges_e": {"B": 1.95, "Ca": 2.3, "Mg": 1.85, "Na": 1.07, "O": -1.6, "Si": 3.04}}, "run_times": ["r²SCAN+rVV10 relaxation, perturbation theory with a field and Allen–Feldman sums in our DFT code (102 atoms): 501 s on 16 vCPUs (AMD EPYC)."]}